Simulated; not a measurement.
{"formula": "RbYNiS3", "space_group": "P2_1/m", "property": "effective masses", "method": {"name": "r²SCAN+rVV10 without spin–orbit coupling or phonons, as the bare bands' conductivity masses, averaged over each edge's carriers at 300 K", "program": "The DFT code and BoltzTraP2 26.3.1", "known_error": "We have no test on magnets, whose masses depend strongly on the functional."}, "notes": ["A carrier's mass is the harmonic mean over directions.", "The distance to the next band is the least at one k-point, among the states within 0.1 eV of the edge.", "The masses are averaged over magnetic domains.", "The moments are held in their order, which a real crystal may have lost at 300 K. Another order, even of nearly the same energy, can halve or double a heavy mass.", "Values are capped at 50 mₑ. A heavier mass is only rough, and the interpolation's noise can make it far too light.", "The remaining notes are on the crystal's structure and ground state.", "A non-collinear magnetic order, of which none was calculated, may be lower.", "r²SCAN's large moments can open a gap in a chalcogenide or pnictide of Fe, Co or Ni that is really a metal, as FeSe is, though a real gap may also be over twice as wide.", "r²SCAN+rVV10 can choose the wrong magnetic order, or give one to a crystal that really has none."], "caution": "Some of these results are doubtful; see the notes after them.", "values": {"electron_mass_mₑ": 1.4, "electron_masses_by_direction_mₑ": {"along b": 0.51, "at 13° from the normal to the ab plane": 6.2, "at 13° from a": 26}, "electron_density_of_states_mass_mₑ": 2.8, "effective_density_of_conduction_states_at_300_K_per_cm3": 1.2e+20, "distance_to_the_next_conduction_band_of_its_spin_eV": 0.26, "hole_mass_mₑ": 2.0, "hole_masses_by_direction_mₑ": {"along b": 0.71, "at 5° from [101]": 12, "at 7° from [10−1]": "over 50"}, "hole_density_of_states_mass_mₑ": 6.0, "effective_density_of_valence_states_at_300_K_per_cm3": 3.7e+20, "distance_to_the_next_valence_band_of_its_spin_eV": 0.14}, "structure": {"cell": {"a": 8.978, "b": 3.931, "c": 9.199, "beta": 108.3}, "sites": [["Rb", "2e", 0.198, 0.25, 0.2309], ["Y", "2e", 0.6666, 0.25, 0.1442], ["Ni", "2e", 0.0798, 0.25, 0.5912], ["S", "2e", 0.1206, 0.25, 0.8476], ["S", "2e", 0.5365, 0.25, 0.8377], ["S", "2e", 0.8228, 0.25, 0.4637]], "relaxed_in": "r²SCAN+rVV10", "starting_structure": "a calculated one from the Open Quantum Materials Database"}, "ground_state": {"method": "r²SCAN+rVV10", "program": "dft", "energy_above_hull_meV_per_atom": 84, "magnetic_order": "antiferromagnetic"}, "notes_on_the_results": {"notes": ["Holes: 0.71 mₑ along b, 12.4 at 5° from [101] and 75 at 7° from [10−1], with a harmonic mean of 2.00. Their density-of-states mass, with all bands and valleys, is 6.04 mₑ. At the edge's own wavevector, the next band of its spin lies 0.30 eV lower. Among the states within 0.1 eV of the edge, that vertical distance falls to about 0.14 eV.", "The gap of these bands, 0.21 eV, is well under HSE06's, 1.79, but HSE06 can overstate the gaps of such compounds, so either may be the nearer.", "The real crystal may be a metal, without these band edges.", "The magnetic cell is twice as large as the crystal's primitive cell. That folds the bands, so the next band can be the same one, brought from another wavevector.", "The remaining notes are on the crystal's structure and ground state.", "In its magnetic order, a distortion strains the crystal by up to 0.5% and shifts atoms by up to 0.02 Å, which is averaged out in the structure that is given."]}, "run_times": {"this_property": ["r²SCAN+rVV10 single point with band energies, 5 runs (24 atoms, 160 k-points, spin-polarised): from 69 s (bands at 270 k-points) to 6.9 min (bands at 289 k-points) on 16 vCPUs, summing to 17 min.", "BoltzTraP2, band interpolation and Boltzmann transport (24 atoms, 12 bands, 577 irreducible k-points): 6 s on 4 vCPUs (AMD EPYC).", "Together these used 4.6 vCPU-hours."]}}